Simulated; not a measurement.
{"formula": "CaY2ZrO6", "space_group": "R3", "property": "doping limits", "method": {"name": "r²SCAN supercells of the charged native defects, at one k-point, corrected for their size, and set against HSE06's band edges", "program": "VASP 6.6.1, with our DFT code for the band edges and the permittivity, and pydefect 0.10.1 for the correction", "known_error": "Where two crystals' limits differed by 0.75 eV or more, the one with the lower value had reached the higher measured carrier density in 26 of 26 p-type pairs, mostly against three oxides, and 36 of 47 n-type ones, and in wide gaps the limits can be too hopeful by 0.7 eV or more."}, "notes": ["The limits are from vacancies of Ca, Y, Zr and O; interstitial Ca, Y, Zr and O; the antisites O on Ca, O on Y, O on Zr, Ca on O, Y on O, Y on Ca, Zr on O, Zr on Ca, Zr on Y, Ca on Y, Ca on Zr and Y on Zr. Net charges are in brackets, with any spin. With its electrons paired, each is taken at its usual charges, or, if it has none, at growing charges of both signs, up to one that is too great for it, and beyond 4 only as far as its ions' full charges lead. Unpaired electrons are tried where one of those states has a level for them. A listed state needn't be the defect's stable one anywhere in the gap, and at a high charge may include carriers that the host traps beside it. The supercell has 60 atoms, and its images lie 10.0 Å apart. There, at one mean-value k-point, away from Γ, VASP relaxed 159 defect structures with PBEsol, and then, with r²SCAN, each defect's best at each charge that it held. A relaxation stops, often at its first step in the second functional, once it is predicted to gain under 4 meV more in the first or 8 meV in the second, and that gain is counted. One that runs out of steps may have up to 50 meV left. The size correction (after Kumagai and Oba) uses a static permittivity of 14.8 to 15.3 by axis.", "A limit is the Fermi level at which the first of these native defects costs nothing, and says nothing of whether a dopant dissolves or is shallow.", "The remaining notes are on the crystal's structure and ground state.", "The gap in r²SCAN is typically 20 to 30% too narrow, by our tests."], "structure": {"cell": {"a": 5.707, "c": 14.949}, "sites": [["Ca", "3a", 0, 0, 0], ["Y", "3a", 0, 0, 0.2188], ["Y", "3a", 0, 0, 0.7207], ["Zr", "3a", 0, 0, 0.5086], ["O", "9b", 0.01, 0.3697, 0.7807], ["O", "9b", 0.0586, 0.6748, 0.2741]], "relaxed_in": "r²SCAN", "starting_structure": "a calculated one from the Alexandria database"}, "values": {"host_band_gap_eV": 6.23, "p_type_limit_above_valence_band_eV": 2.23, "n_type_limit_below_conduction_band_eV": 1.32, "growth_for_these_limits": "the best for each doping"}, "ground_state": {"method": "r²SCAN", "program": "our DFT code", "energy_above_hull_meV_per_atom": 43, "magnetic_order": "none"}, "notes_on_the_results": {"notes": ["Aligned by the mean electrostatic potential, HSE06's valence-band top lies 0.75 eV below r²SCAN's, and its conduction-band bottom 0.30 eV above r²SCAN's, whose gap is 5.17 eV with the supercell's settings. HSE06 can make a gap this wide too narrow, and both limits too hopeful. In our tests the limits were up to 0.7 eV too hopeful in main-group oxides and nitrides, and the gaps fell shortest in salts, while those of titanates and a tantalate were about right. The chemical potentials are bounded by the crystal's competing phases, calculated in our DFT code with r²SCAN at 0 K, and by O₂ at 1000 K and 1 bar, with free energies from CODATA and the NIST-JANAF tables. Any lower form of its own formula is ignored. These energies put the crystal 43 meV per atom above its competing phases of other formulas, so it is taken as level with them, which narrows the chemical potentials' range or fixes them.", "p-type limit: 2.23 eV, counted from the valence-band top into the gap. With the Fermi level there, Y on Ca (+) costs nothing. This is with chemical potentials, counted from the elements at 0 K, of −5.39 eV for Ca, −8.03 eV for Y, −9.29 eV for Zr and −1.10 eV for O, in equilibrium with O₂ gas at 1000 K and 1 bar, solid Y₂O₃ from the Materials Project, solid CaZrO₃ from the Materials Project and solid Ca₂ZrO₄ (structure by analogy). The limit depends on how stable solid Ca₂ZrO₄ really is, for which only a predicted structure was used.", "In that growth, with the Fermi level at the valence-band top, the formation energies, in the order in which the donors would pin it, are −2.23 eV for Y on Ca (+), −2.16 eV for Zr on Y (+), −3.88 eV for Zr on Ca (2+), −1.84 eV for the O vacancy (2+), −3.62 eV for interstitial Zr (4+), −2.12 eV for interstitial Y (3+), −1.22 eV for interstitial Ca (2+), −2.94 eV for Zr on O (6+), −2.15 eV for Y on O (5+), −1.68 eV for Ca on O (4+), −0.44 eV for interstitial Zr (3+, spin 1/2), −0.64 eV for Zr on O (5+, spin 1/2), 0.39 eV for Y on O (4+, spin 1/2), 0.86 eV for Ca on O (3+, spin 1/2), 2.24 eV for Zr on O (4+), 1.84 eV for interstitial Y (2+, spin 1/2), 4.47 eV for O on Zr (4+, spin 2), 1.18 eV for Zr on Ca (+, spin 1/2), 3.90 eV for Y on O (3+), 1.43 eV for the O vacancy (+, spin 1/2), 4.66 eV for O on Zr (3+, spin 3/2), 3.30 eV for O on Ca (2+), 5.40 eV for Zr on O (3+, spin 1/2), 4.61 eV for Ca on O (2+), 6.20 eV for O on Zr (2+, spin 2), 3.45 eV for interstitial Ca (+, spin 1/2), 3.83 eV for O on Ca (+, spin 1/2), 7.81 eV for Y on O (2+, spin 1/2), 9.27 eV for Zr on O (2+), 5.17 eV for O on Y (+), 7.02 eV for O on Zr (+, spin 1/2), 9.35 eV for Ca on O (+, spin 1/2), 12.51 eV for Y on O (+) and 13.82 eV for Zr on O (+, spin 1/2). Y on Ca (+) has 6 O at 2.22 to 2.38 Å, where Ca had 6 O at 2.29 to 2.46 Å.", "n-type limit: 1.32 eV, counted from the conduction-band bottom into the gap. With the Fermi level there, Ca on Y (−) costs nothing. This is with chemical potentials, counted from the elements at 0 K, of −0.90 eV for Ca, −1.23 eV for Y, −0.18 eV for Zr and −5.63 eV for O, in equilibrium with solid Y₂O₃ from the Materials Project, solid CaZrO₃ from the Materials Project, solid ZrO (structure by analogy) and solid Y₄Zr₃O₁₂ from the Materials Project. The limit depends on how stable solid ZrO really is, for which only a predicted structure was used.", "In that growth, with the Fermi level at the conduction-band bottom, the formation energies, in the order in which the acceptors would pin it, are −1.32 eV for Ca on Y (−), −1.09 eV for Y on Zr (−), −1.68 eV for Ca on Zr (2−), −0.98 eV for the Ca vacancy (2−), −1.42 eV for the Y vacancy (3−), −0.78 eV for interstitial O (2−), −0.95 eV for interstitial O (3−, spin 1/2), −1.04 eV for O on Ca (4−), −0.76 eV for O on Y (5−), −0.59 eV for the Zr vacancy (4−), 0.47 eV for O on Zr (6−), 2.07 eV for O on Y (4−, spin 1/2), 3.05 eV for O on Zr (5−, spin 1/2), 2.19 eV for O on Ca (3−, spin 1/2), 4.42 eV for Zr on O (4−), 3.51 eV for the Zr vacancy (3−, spin 1/2), 5.32 eV for O on Zr (4−), 5.36 eV for Y on O (4−, spin 1/2), 4.19 eV for Zr on O (3−, spin 1/2), 5.63 eV for Ca on O (4−), 4.72 eV for O on Y (3−), 3.28 eV for the Y vacancy (2−, spin 1/2), 5.09 eV for Ca on O (3−, spin 1/2), 5.18 eV for Y on O (3−, spin 1), 4.30 eV for Zr on O (2−, spin 1), 4.91 eV for Ca on O (2−), 5.37 eV for Y on O (2−, spin 1/2), 5.57 eV for O on Ca (2−), 9.03 eV for O on Zr (3−, spin 1/2), 3.11 eV for interstitial O (−, spin 1/2), 3.22 eV for Ca on Zr (−, spin 1/2), 3.78 eV for the Ca vacancy (−, spin 1/2), 4.53 eV for Zr on O (−, spin 1/2), 9.10 eV for O on Y (2−, spin 1/2), 5.16 eV for Ca on O (−, spin 1/2), 5.59 eV for Y on O (−), 12.93 eV for O on Zr (2−), 9.69 eV for O on Ca (−, spin 1/2), 13.30 eV for O on Y (−) and 17.19 eV for O on Zr (−, spin 1/2). Where a defect costs more at a greater charge, by these energies it never takes that charge with the Fermi level in the gap. Ca on Y (−) has 6 O at 2.34 to 2.42 Å, where Y had 6 O at 2.27 to 2.32 Å.", "O on Ca (4+), O on Ca (3+), O on Y (3+), O on Y (2+) and O on Zr (5+) are left out, since each doesn't hold that charge here, and takes electrons from the valence band or from distant atoms. Whether a defect holds a charge was tested only in PBEsol or r²SCAN, so a state that is left out might be held with the Fermi level between r²SCAN's band edge and HSE06's. A hole or an electron in a wide orbital that is made of a band's own states is taken to move with that band's edge from r²SCAN to HSE06. The formation energies above include that change, which is 0.61 eV for Ca on O (4−) and 0.30 eV for Ca on O (3−, spin 1/2)."]}, "run_times": {"this_property": ["Our DFT code, r²SCAN single point (10 atoms, 4×4×4 k-mesh): 6 s on 4 vCPUs (AMD EPYC).", "Our DFT code, HSE06 single point with band energies (10 atoms, 50 k-points, bands at 6 k-points): 74 s on 16 vCPUs (AMD EPYC).", "Our DFT code, r²SCAN single point with band energies (10 atoms, 5×5×5 k-mesh, bands at 4 k-points): 5 s on 4 vCPUs (AMD EPYC).", "Our DFT code, r²SCAN DFPT Γ-point phonons, permittivity and Born charges with their ground state (10 atoms, 4×4×4 k-mesh, further k-points of its own for the field's response): 19 s on 16 vCPUs (AMD EPYC).", "pydefect, finite-size charge corrections, 245 runs: 2 to 3 s each on 4 vCPUs, summing to 8.9 min.", "Its runs, timed or not, include those on the perfect crystal, and any on an element, but not those behind its hull of competing phases."]}}